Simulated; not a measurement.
{"formula": "Yb4Bi3", "space_group": "I-43d", "property": "electric field gradients and quadrupole couplings", "method": {"name": "r²SCAN+rVV10", "program": "dft", "known_error": "In our tests on 74 crystals, none a known magnet or with a U, 83 quadrupole couplings lay typically 10% from the measured ones, but small ones can be far off, and in four salts with nearly degenerate d orbitals Fe's Mössbauer splittings were mostly 1.6 to 3 times too large."}, "notes": ["The gradients are for atoms at rest. Vzz is the tensor's principal value of largest size. A coupling is the size of eQVzz/h, for the isotope's tabulated quadrupole moment Q (Stone, IAEA, INDC(NDS)-0833, 2021, and for Bi arXiv:2503.19488). The gradients are calculated with harder PAW data than usual, which can change the gradients at elements other than Bi by about a tenth.", "Spin–orbit coupling is left out, which can move the gradients at and beside Yb and Bi. In our tests it moved some heavy elements' by next to nothing, and Bi's in Bi₂Se₃ by over half.", "The gradients are those of the magnetic state, whose order, uneven filling of the orbitals or slight distortion can give a site a gradient or an asymmetry that the structure's symmetry forbids. Where it makes a site's atoms differ, the largest is given. An NQR line leaves out the hyperfine field of that order, which would split it.", "The remaining notes are on the crystal's structure and ground state.", "r²SCAN binds trivalent Yb too weakly, by about 0.6 eV for each Yb atom beyond its usual error, and divalent YbCl₂ by 0.4, in our tests against measurement."], "caution": "The crystal's structure or ground state is in some doubt; see the notes after the results.", "structure": {"cell": {"a": 9.429}, "sites": [["Yb", "16c", 0.0734, 0.0734, 0.0734], ["Bi", "12a", 0.375, 0, 0.25]], "relaxed_in": "r²SCAN+rVV10", "starting_structure": "a calculated one from the Materials Project"}, "values": {"sites": {"Yb": {"Vzz_1e21_V_per_m2": null}, "Bi": {"Vzz_1e21_V_per_m2": 13.1, "asymmetry": 0.0, "Vzz_axis": "along ⟨100⟩", "isotope": "209Bi", "quadrupole_coupling_size_MHz": 134, "highest_NQR_line_MHz": 22.3}}}, "ground_state": {"method": "r²SCAN+rVV10", "program": "dft", "energy_above_hull_meV_per_atom": 0, "magnetic_order": "ferromagnetic", "kind_of_order_is_decided_in_this_method": false}, "notes_on_the_results": {"notes": ["In 10²¹ V/m², Vzz comes out as −2.13 (asymmetry 0.00) at Yb. That isn't given as a value, since the f shell may be partly filled, and this calculation can't be relied on for which of its orbitals are filled.", "Among the atoms of Bi, Vzz lies along 3 different directions.", "By Löwdin's projections, Bi's p orbital along the axis of Vzz holds 1.22 electrons, and the two across it 1.26 each on average. These counts move charge from anions to cations, so they compare only between sites with like neighbours, and to about 0.03 electron. In our tests an imbalance of under 0.2 electron followed the gradient poorly.", "The remaining notes are on the crystal's structure and ground state.", "The magnetic order is undecided, since the lowest states are too close to rank with confidence. DFT often gives a metal weak moments that the real one lacks, so this one's may not be real.", "r²SCAN puts ytterbium's filled 4f states too high, which often closes a gap, and then makes its magnetic order unreliable. In that functional the crystal's electrons nearly fill whole bands, so the real one may well be a semiconductor.", "Spin–orbit coupling takes the ground state's density of states at the Fermi level from 2.06 to 6.88 per eV per atom. So large a change may come from a sharp peak, and is then unreliable.", "Spin–orbit coupling takes the ground state's largest spin moment from 0.22 to 0.12 μB.", "Its moment on Yb probably comes from its 4f states lying too high, since divalent Yb has none."]}, "run_times": {"this_property": ["r²SCAN+rVV10 single point with electric field gradients (14 atoms, 8×8×8 k-mesh, spin-polarised, 800 eV cutoff): 18 min on 32 vCPUs (Intel Xeon).", "r²SCAN+rVV10 single point with electric field gradients (14 atoms, 6×6×6 k-mesh, spin-polarised, 800 eV cutoff): 17 min on 16 vCPUs (AMD EPYC).", "r²SCAN+rVV10 single point (14 atoms, 6×6×6 k-mesh, spin-polarised): 18 min on 16 vCPUs (AMD EPYC).", "Together these used 19 vCPU-hours."]}}